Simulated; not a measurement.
{"formula": "Zr2AgZn2", "space_group": "P4/mbm", "property": "optical response and colour of a metal", "method": {"name": "r²SCAN", "program": "dft", "known_error": "In our tests on 21 metals, its reflectance near 633 nm missed the measured one by 4 percentage points in the median, but by 19 to 28 in copper, TiN and AuAl₂, and in an earlier test by 38 in VN."}, "notes": ["The spectrum is that of independent particles, without local fields or spin–orbit coupling. The free electrons' damping isn't calculated, but taken as 0.1 eV. The transitions between bands are smeared by 0.1 eV, and their lifetimes, which would smooth peaks and dips, are left out.", "A reflectance is a flat surface's at normal incidence, and the colour is that of its mirror reflection in daylight. They and ε are means over polarisations. The film is free-standing and has that mean ε, and the sunlight is AM1.5G. The sphere is far smaller than the wavelength, and a value for a range is a mean over photon energy. The dip is the lowest clear local minimum from 390 to 750 nm, and its place is only rough.", "r²SCAN puts the filled d bands of Ag too high, so any transitions from them begin too low, in a true metal by some tenths of an eV.", "The lowest plasmon is taken as the first energy at which ε₁ rises through zero with an ε₂ under 2, or under 5 if that zero is sharp. The strongest peak of energy loss can lie far higher. Over 8 eV ε₁ often grazes zero, so the plasmon can be many eV wide, and another zero could have counted. Its energy hasn't been tested against measurement."], "values": {"unscreened_plasma_energy_of_free_electrons_eV": 2.85, "least_unscreened_plasma_energy_over_polarisations_eV": 2.36, "polarisation_of_plasmon_and_onset": "along c", "lowest_plasmon_eV": 14.68, "interband_onset_eV": null, "reflectance_percent": {"450 nm": 50, "550 nm": 54, "633 nm": 57, "650 nm": 57}, "permittivity_at_633_nm": {"ε1": -3.9, "ε2": 20}, "dip_in_reflectance": {"wavelength_nm": 430, "reflectance_percent": 47}, "interband_ε2": {"0.5 eV": 40, "0.75 eV": 39, "1 eV": 31, "1.25 eV": 27, "1.5 eV": 28, "2 eV": 19, "3 eV": 12, "5 eV": 6.4}, "plasmonic_quality_−ε1/ε2_at_633_nm": 0.19, "colour_CIELAB": {"L*": 79, "a*": 0, "b*": 5, "C*": 5}, "sunlight_absorbed_by_an_opaque_piece_percent": 43, "daylight_through_a_10_nm_film_percent": 26, "width_of_hyperbolic_range_eV": 0.0, "absorption_of_a_small_sphere_in_water_um2_per_um3": {"400 to 700 nm": 18, "700 to 1350 nm": 5.4}, "mean_interband_ε2_from_800_to_2500_nm": 32}, "structure": {"cell": {"a": 6.764, "c": 4.006}, "sites": [["Zr", "4g", 0.1693, 0.6693, 0], ["Ag", "2b", 0, 0, 0.5], ["Zn", "4h", 0.3695, 0.8695, 0.5]], "relaxed_in": "r²SCAN", "starting_structure": "a calculated one from the Alexandria database"}, "ground_state": {"method": "r²SCAN", "program": "dft", "energy_above_hull_meV_per_atom": 38, "magnetic_order": "none"}, "notes_on_the_results": {"notes": ["The free electrons' plasma energy is 2.85 eV (2.4 across c and 3.6 along c). The plasmon is given for light polarised along c, where the crystal conducts best. That polarisation's ε₁ first rises through zero at 1.54 eV, but with an ε₂ of 14 that is too damped to count as a plasmon. The lowest zero that is sharp, or has little loss, is the plasmon at 14.68 eV.", "Up to 8 eV, the mean ε₂ of the transitions between bands has local peaks of 9.5 at 4.0 eV and 10 at 6.3 eV. For light polarised along c, the ε₂ of the transitions between bands is already over 1 at 0.3 eV, the lowest energy that is looked at, so no onset is given. A clear window, in which it stays under 1 just above the plasmon, is looked for only where the plasmon lies under 5 eV.", "At 633 nm, by axis, ε is −8.9 + 23i across c and 6.0 + 14i along c. Depending on the polarisation, it reflects 64% across c and 43% along c, a contrast of 21 points.", "Between 0.5 and 5 eV, a small sphere of it in water absorbs with its most prominent peak at 3.46 eV, where its cross-section for each volume is 46 μm² per μm³ and ε is −2.2 + 6.1i for the polarisation that absorbs most. The sphere's plasmon needs ε₁ near −3.5 and a small ε₂.", "From 4.38 eV to 5.50 eV, ε₁ is negative for one polarisation and positive for another, and that is the widest of several such stretches. But to count as hyperbolic it has to be larger in size than ε₂ in both, and no such range is 0.05 eV wide. Within that stretch it comes nearest at 4.81 eV, where ε is 1.6 + 5.6i across c and −2.0 + 6.9i along c."]}, "run_times": {"this_property": ["r²SCAN single point with independent-particle optics (10 atoms, 350 k-points, 175-point k-mesh for the optics, 142 bands, k·p interpolation between the k-points): 69 s on 4 vCPUs (AMD EPYC)."]}}